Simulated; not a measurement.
{"material": "amorphous Hf₇₇Si₂₃ oxynitride with 29% N", "family": "amorphous high-κ oxides", "design": {"base": "Hf", "second": "Si", "second_percent": 23, "third": null, "third_percent": 0, "fourth": null, "fourth_percent": 0, "nitrogen": 29}, "nominal_atomic_percent": {"Hf": 28.03, "N": 18.44, "O": 45.15, "Si": 8.37}, "method": "One cell of this glass, which learned potentials quenched from the melt and DFT then relaxed. One cell's values scatter about the glass's. Springs kept the hot anions from pairing. So fast a quench leaves more disorder than a real glass has, and the composition may really crystallise or unmix. VASP then calculated the cells in r²SCAN+rVV10 at one k-point, without spin. A cell counts as relaxed if no force is over 0.15 eV/Å. A learned potential proposes how the ions follow a strain or a field, and directions in which it slides are pinned. That can leave one cell's modulus a fifth too high. The moduli are Voigt's averages, an upper bound. Neighbours are counted within 1.32 times the cation's usual distance to its three nearest anions, and their means are over the cations. The mean bond length averages each kind of bond's median. The formation energy is from the elements' crystals and molecules, whose runs had their own cutoff and k-meshes, with no correction. The electrons' responses are plain r²SCAN's. The spectrum is of independent electrons on a finer mesh, with the empty bands raised by HSE06's shift. Tauc's line is fitted where α is 30,000 to 200,000 per cm, and no gap is given where it ends well below the cells' lowest transitions. The index is at 633 nm, from ε∞ in a finite field, with that spectrum's dispersion.", "check_against_measurements": {"summary": "Against measurements on dense films and bulk glasses of oxides and oxynitrides, this method's mean error, and its root-mean-square error in a change, were: density 1% low and 5% (45 cases); Young's modulus 18% low and 21% (29 cases); index 1% high and 3% (34 cases); dielectric constant κ 3% low and 37% (76 cases); Tauc gap 13% low and 23% (31 cases, and 1 with no value). Over amorphous materials of all sorts, they were 1% high and 2% for 50 bond lengths, and 1% high and 13% for 53 coordination numbers. No formation energy or thermal conductivity was compared.", "properties": {"density": {"bar": "met", "least_change_taken_as_resolved": "12%"}, "Young's modulus": {"bar": "missed, with an error in a change of 21% (23% among films), against a bar of 11% and 64% for predicting no change", "least_change_taken_as_resolved": "26%"}, "refractive index": {"bar": "missed, with an error in a change of 4.1% among films, against a bar of 3.5% and 19% for predicting no change", "least_change_taken_as_resolved": "7%"}, "dielectric constant κ": {"bar": "missed, with an error in a change of 37% (45% among films), against a bar of 15% and 90% for predicting no change", "least_change_taken_as_resolved": "57%"}, "Tauc gap": {"bar": "missed, with an error in a change of 23%, against a bar of 9% and 39% for predicting no change", "least_change_taken_as_resolved": "26%"}, "mean bond length": {"bar": "missed, with an error in a change of 2.7% among films, against a bar of 2% and 22% for predicting no change", "least_change_taken_as_resolved": "4%"}, "mean coordination number": {"bar": "missed, with an error in a change of 13% (15% among films), against a bar of 10% and 69% for predicting no change", "least_change_taken_as_resolved": "17%"}}}, "atoms_in_the_cell": {"Hf": 27, "N": 18, "O": 43, "Si": 8}, "density_g_per_cm3": 8.483, "youngs_modulus_gpa": 126.962, "mean_coordination": 5.743, "mean_bond_length_angstrom": 2.067, "formation_energy_ev_per_atom": -2.923, "static_dielectric_constant": 18.859, "refractive_index": 2.193, "tauc_gap_ev": 3.994, "bulk_modulus_gpa": 99.796, "shear_modulus_gpa": 49.288, "electronic_dielectric_constant": 4.614, "hse06_gap_between_levels_at_gamma_ev": 4.057, "failures": [], "structure_from_the_learned_potential": {"cubic_cell_side_angstrom": 10.62, "positions_angstrom": {"Hf": [[9.402, 10.213, 5.22], [4.334, 1.801, 8.379], [7.066, 0.574, 8.637], [2.743, 4.46, 6.452], [6.972, 8.307, 6.289], [4.162, 7.166, 8.1], [4.38, 4.508, 10.136], [3.879, 7.398, 4.475], [1.936, 2.032, 0.885], [5.42, 3.789, 5.123], [8.748, 0.631, 0.796], [6.461, 9.038, 3.028], [6.126, 8.364, 10.331], [0.738, 7.85, 3.156], [10.124, 3.062, 5.667], [5.991, 5.567, 1.836], [6.313, 2.282, 2.351], [3.35, 6.861, 0.972], [9.971, 3.05, 2.579], [2.204, 9.681, 9.506], [2.697, 4.586, 3.215], [0.771, 7.636, 6.41], [8.908, 6.298, 4.538], [9.257, 8.883, 9.055], [3.898, 1.096, 4.2], [3.556, 10.052, 1.837], [7.561, 3.58, 10.184]], "N": [[5.947, 1.813, 4.433], [2.248, 0.758, 2.843], [2.236, 0.812, 8.173], [7.813, 9.813, 10.148], [5.944, 3.662, 0.727], [10.503, 9.702, 3.543], [3.902, 4.904, 1.658], [8.076, 5.058, 8.756], [10.387, 1.704, 4.108], [5.31, 6.458, 0.019], [2.583, 5.777, 10.096], [10.607, 1.138, 1.549], [3.935, 5.403, 4.956], [2.001, 6.263, 7.424], [7.251, 9.94, 4.861], [9.094, 7.216, 10.288], [9.638, 6.903, 2.581], [1.955, 3.703, 8.186]], "O": [[6.109, 8.047, 8.297], [8.288, 2.616, 1.475], [0.421, 9.87, 6.546], [9.895, 7.196, 7.925], [2.796, 0.332, 5.627], [4.546, 5.253, 8.139], [2.087, 8.229, 4.898], [3.532, 2.641, 10.078], [4.916, 7.259, 2.727], [0.292, 6.539, 4.806], [5.331, 9.378, 1.209], [6.151, 2.643, 8.883], [8.013, 5.268, 1.102], [7.135, 7.45, 4.162], [4.633, 1.259, 2.118], [8.166, 9.718, 7.473], [3.733, 8.342, 9.83], [8.399, 1.737, 9.733], [8.404, 1.439, 5.849], [5.214, 0.161, 9.198], [2.338, 6.563, 2.911], [1.226, 3.634, 2.064], [1.311, 3.892, 5.201], [9.346, 4.813, 6.403], [0.077, 5.153, 9.367], [7.265, 7.715, 1.496], [9.236, 4.257, 3.966], [2.837, 0.33, 0.199], [4.15, 2.903, 6.605], [4.536, 9.635, 3.72], [6.0, 0.735, 6.858], [9.23, 8.185, 5.606], [0.27, 9.66, 9.733], [0.715, 2.183, 9.966], [2.46, 8.938, 7.536], [3.689, 3.033, 3.975], [6.875, 3.865, 6.456], [7.457, 6.357, 6.352], [7.347, 0.324, 2.206], [2.144, 8.592, 1.506], [6.359, 4.197, 3.355], [10.612, 2.071, 7.327], [4.873, 7.874, 6.175]], "Si": [[1.616, 5.253, 8.834], [0.564, 0.558, 3.073], [7.857, 4.956, 7.089], [1.171, 2.225, 8.422], [6.88, 0.892, 5.483], [1.969, 10.387, 6.833], [8.646, 6.796, 1.24], [9.414, 6.069, 9.083]]}}, "structure_relaxed_by_dft": {"cubic_cell_side_angstrom": 10.542, "positions_angstrom": {"Hf": [[9.292, 10.105, 5.226], [4.314, 1.686, 8.32], [7.097, 0.6, 8.474], [2.649, 4.218, 6.188], [6.863, 8.214, 6.237], [4.092, 7.037, 8.061], [4.469, 4.456, 9.932], [3.854, 7.407, 4.423], [2.036, 2.108, 0.955], [5.45, 3.837, 5.122], [8.833, 0.612, 0.71], [6.44, 8.997, 2.95], [5.986, 8.492, 10.154], [0.696, 7.759, 3.098], [9.785, 2.975, 5.746], [5.993, 5.606, 1.771], [6.279, 2.258, 2.305], [3.375, 6.862, 0.848], [9.913, 2.996, 2.655], [2.065, 9.538, 9.693], [2.742, 4.645, 3.093], [0.759, 7.492, 6.315], [8.796, 6.209, 4.485], [9.246, 8.857, 8.953], [3.84, 1.148, 4.388], [3.52, 10.04, 1.948], [7.605, 3.561, 10.128]], "N": [[5.93, 1.852, 4.395], [2.232, 0.761, 3.016], [2.145, 0.74, 8.266], [7.761, 9.747, 9.993], [5.958, 3.654, 0.693], [10.4, 9.574, 3.531], [3.868, 4.86, 1.511], [8.059, 5.065, 8.706], [10.132, 1.568, 4.201], [5.315, 6.468, 10.49], [2.713, 5.87, 9.749], [0.079, 1.177, 1.623], [3.909, 5.405, 4.881], [2.023, 6.082, 7.167], [7.178, 9.865, 4.796], [9.227, 7.196, 10.214], [9.528, 6.811, 2.556], [2.085, 3.594, 8.074]], "O": [[6.088, 7.956, 8.184], [8.315, 2.609, 1.429], [0.337, 9.751, 6.591], [9.885, 7.156, 7.847], [2.778, 0.212, 5.756], [4.701, 5.18, 7.973], [2.043, 8.18, 4.832], [3.563, 2.624, 10.02], [4.861, 7.262, 2.626], [0.296, 6.429, 4.674], [5.28, 9.43, 1.238], [6.103, 2.604, 8.795], [7.976, 5.261, 1.02], [7.034, 7.348, 4.043], [4.508, 1.371, 2.172], [8.121, 9.602, 7.351], [3.786, 8.373, 9.755], [8.414, 1.731, 9.607], [8.236, 1.357, 6.058], [5.279, 0.084, 9.156], [2.366, 6.61, 2.77], [1.213, 3.664, 2.13], [1.059, 3.699, 5.202], [9.303, 4.909, 6.36], [0.172, 5.069, 9.219], [7.223, 7.712, 1.39], [8.984, 4.131, 3.993], [2.824, 0.369, 0.27], [4.161, 2.722, 6.481], [4.524, 9.599, 3.761], [5.814, 0.621, 6.782], [9.111, 8.034, 5.539], [0.085, 9.851, 9.902], [0.774, 2.335, 10.004], [2.273, 8.757, 7.672], [3.517, 3.085, 4.122], [6.99, 3.714, 6.404], [7.224, 6.221, 6.219], [7.351, 0.347, 2.111], [2.101, 8.604, 1.272], [6.228, 4.206, 3.298], [10.457, 2.114, 7.418], [4.776, 7.854, 6.133]], "Si": [[1.691, 5.167, 8.619], [0.541, 0.532, 3.151], [7.8, 4.947, 7.053], [1.169, 2.213, 8.443], [6.761, 0.855, 5.457], [1.887, 10.226, 6.945], [8.608, 6.79, 1.172], [9.443, 6.032, 9.008]]}}, "run_times": ["melt and quench on the learned potential PET-MAD-S 1.6 (with VASP's single points, to correct its pressure), 6 runs (96 to 99 atoms): 6,655 to 10,117 s each on 4 vCPUs (AMD EPYC).", "r²SCAN+rVV10 relaxation in VASP, 6 runs (96 to 99 atoms): 291 to 3,542 s each on 16 vCPUs (AMD EPYC, Intel Xeon).", "r²SCAN response to a field in VASP, 4 runs (96 to 99 atoms): 1,149 to 2,459 s each on 16 vCPUs (AMD EPYC, Intel Xeon).", "r²SCAN+rVV10 force constants in VASP, 4 runs (96 to 99 atoms): 609 to 772 s each on 16 vCPUs (AMD EPYC).", "r²SCAN+rVV10 elastic constants in VASP, 6 runs (96 to 99 atoms): 822 to 2,411 s each on 16 vCPUs (AMD EPYC).", "HSE06 levels in VASP, 4 runs (96 to 99 atoms): 136 to 252 s each on 16 vCPUs (AMD EPYC, Intel Xeon).", "r²SCAN optical spectrum in VASP, 4 runs (96 to 99 atoms): 475 to 1,204 s each on 16 vCPUs (AMD EPYC, Intel Xeon)."]}